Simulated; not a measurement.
{"formula": "PbAlO(BO3)", "space_group": "Pnma", "property": "the elastic constants, and the bulk, shear and Young's moduli", "method": {"name": "small strains, starting from the crystal as relaxed in MS2", "program": "VASP 6.6.1", "run_in": "MS2", "as_run": ["VASP strained the relaxed crystal, in MS2."], "by_quantity": ["bulk modulus: MS2, Hill's mean"], "in_general": "The cell is strained slightly along each independent direction, its atoms are relaxed, and the elastic constants are read from the stresses, in the ground state's own method and magnetic order. The moduli are Hill's means for a dense polycrystal at 0 K. They say how a perfect crystal gives at first, and nothing of when it yields or breaks. Our DFT code, VASP or ABINIT gives the forces and stresses, and our own scripts fit the constants to them. Outside our DFT code they also relax the atoms, and they correct VASP's stress for its cutoff."}, "notes": ["VASP strained the relaxed crystal, in MS2."], "caution": "Some of these results are doubtful; see the notes after them.", "values": {"bulk_modulus_in_GPa": 85, "shear_modulus_in_GPa": 52, "Young's_modulus_in_GPa": 129}, "structure": {"cell": {"a": 6.979, "b": 5.742, "c": 8.012}, "sites": [["Pb", "4c", 0.0653, 0.25, 0.3637], ["Al", "4a", 0, 0, 0], ["B", "4c", 0.2716, 0.25, 0.7579], ["O", "4c", 0.165, 0.25, 0.9022], ["O", "4c", 0.4008, 0.25, 0.3882], ["O", "8d", 0.173, 0.5435, 0.1847]], "relaxed_in": "MS2", "starting_structure": "a measured one from the Crystallography Open Database"}, "notes_on_the_results": {"notes": ["Elastic constants in GPa (atoms relaxed under strains of about 1%, x along a and y in the plane of a and b): C₁₁ = 85.2, C₁₂ = 37.1, C₁₃ = 84.5, C₂₂ = 237, C₂₃ = 70.3, C₃₃ = 148, C₄₄ = 90.7, C₅₅ = 78.0, C₆₆ = 60.9.", "A polycrystal, by Hill's mean: bulk modulus 85.1 GPa, shear modulus 51.5 GPa, Young's modulus 129 GPa, Poisson's ratio 0.25. The crystal is so anisotropic that the mean is only a rough guide, since Reuss's and Voigt's bounds put the shear modulus between 38.5 and 64.5 GPa."]}, "run_times": {"this_calculation": ["The learned potential PET-OMat, finite-difference Hessian to precondition DFT's relaxation, 7 runs (28 atoms): 14 to 18 s each on 4 vCPUs (AMD EPYC), summing to 1.9 min.", "VASP, MS2 relaxation in a fixed cell for the elastic constants, 7 runs (28 atoms, 72 k-points): from 8.4 min (2 steps) to 21 min (4 steps) on 16 vCPUs (AMD EPYC), summing to 2.0 h.", "Together these used 32 vCPU-hours."]}}